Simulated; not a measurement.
{"formula": "Ba3In2O5Cl2", "space_group": "I4/mmm", "property": "surface energy and band edges", "of": {"face": "(0 0 1)", "termination": "Cl, with Ba at 1.11 Å beneath it as cut"}, "method": {"name": "r²SCAN on a slab, with HSE06 for the band edges that are marked so", "program": "dft", "known_error": "In our tests on ten faces, ionisation energies were on average 0.4 eV off in HSE06 and 0.8 in r²SCAN, and up to 1.1 and 1.7 too low (MgO), and seven faces' affinities 0.3 and 0.4 eV off on average, and up to 0.9 and 1.2; the surface energy is untested."}, "notes": ["The cut breaks 11.1 Ba–Cl (3.39 Å) bonds per nm², for the two new faces together.", "The slab is bare and stoichiometric. A learned potential (PET-OMat) chose its cut and starting positions, from which r²SCAN relaxed it, with its middle held. A reconstruction may have been missed.", "The remaining notes are on the crystal's structure and ground state.", "The gap of an oxide of Zn, Cd, In or tetravalent Sn in r²SCAN is often half the real one."], "caution": "Some of these results are doubtful; see the notes after them.", "structure": {"cell": {"a": 4.254, "c": 25.125}, "sites": [["Ba", "2a", 0, 0, 0], ["Ba", "4e", 0, 0, 0.1605], ["In", "4e", 0, 0, 0.4177], ["O", "2b", 0, 0, 0.5], ["O", "8g", 0, 0.5, 0.0933], ["Cl", "4e", 0, 0, 0.2952]], "relaxed_in": "r²SCAN", "starting_structure": "a measured one from the Crystallography Open Database", "slab": {"atoms": 24, "thickness_A": 25.1, "surface_cell": {"a": 4.25, "b": 4.25, "gamma": 90.0}}}, "values": {"surface_energy_J_per_m2": 0.15, "ionisation_energy_eV": 5.64, "electron_affinity_eV": 3.45, "ionisation_energy_hse06_eV": 6.19, "electron_affinity_hse06_eV": 3.26, "gap_at_face_eV": 2.18, "tensile_surface_stress_averaged_over_directions_N_per_m": 0.4, "outer_atoms_move_out_from_slab_middle_A": {"Cl": 0.0}}, "ground_state": {"method": "r²SCAN", "program": "dft", "energy_above_hull_meV_per_atom": 0, "magnetic_order": "none"}, "notes_on_the_results": {"notes": ["The face is weakly bound and r²SCAN lacks long-range dispersion forces, so its surface energy may be too low."]}, "run_times": {"this_property": ["The learned potential PET-OMat, first guess at the structure, which DFT may not use (12 atoms): 16 s on 4 vCPUs (Intel Xeon).", "The learned potential PET-OMat, screening and relaxations of candidate slabs (at most 128 atoms, 13 faces): 3.8 min on 16 vCPUs (Intel Xeon).", "r²SCAN relaxation in a fixed cell, 2 runs (16 k-points, cell with vacuum): 7 s (12 atoms, 4 steps) and 27 s (24 atoms, 2 steps) on 4 vCPUs (Intel Xeon).", "r²SCAN single point, 3 runs: from 10 s (12 atoms, 25 k-points, cell with vacuum) to 17 s (24 atoms, 25 k-points, cell with vacuum) on 4 vCPUs, summing to 39 s.", "r²SCAN single point with band energies, 2 runs: 6 s (12 atoms, 49 k-points, bands at 1 k-point) and 54 s (24 atoms, 25 k-points, bands at 23 k-points, cell with vacuum) on 4 vCPUs (Intel Xeon).", "HSE06 single point with band energies (12 atoms, 49 k-points, bands at 1 k-point): 12 s on 16 vCPUs (Intel Xeon).", "r²SCAN single point (12 atoms, 9 k-points, cell with vacuum): 4 s on 4 vCPUs (Intel Xeon).", "HSE06 single point (12 atoms, 9 k-points, cell with vacuum): 8 s on 16 vCPUs (Intel Xeon).", "Together these used 76 vCPU-minutes."]}}